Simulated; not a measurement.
{"formula": "NbMo4", "space_group": "C2/m", "property": "plasma frequency and Fermi velocity", "method": {"name": "r²SCAN", "program": "The DFT code and BoltzTraP2 26.3.1", "known_error": "In our tests on 28 metals, its plasma frequencies missed the measured ones by 13% in the median and were mostly too high, most of all in the magnets Fe and FeSn, at 1.7 and 2.6 times the measured."}, "notes": ["BoltzTraP2 interpolated the bands from 5146 irreducible k-points. The sums over the Fermi surface are at 300 K, without spin–orbit coupling. The plasma frequency is Drude's, unscreened. All electrons are taken to have one mean free path λ, which isn't calculated. Correlations that make electrons heavier are left out."], "structure": {"cell": {"a": 13.07, "b": 4.491, "c": 2.76, "beta": 97.99}, "sites": [["Nb", "2a", 0, 0, 0], ["Mo", "4i", 0.2012, 0, 0.7964], ["Mo", "4i", 0.3978, 0, 0.5977]], "relaxed_in": "r²SCAN", "starting_structure": "a calculated one from the Alexandria database"}, "values": {"plasma_frequency_eV": 7.67, "rms_fermi_velocity_1e5_m_per_s": 8.58, "resistivity_times_mean_free_path_1e-16_ohm_m2": 7.56, "lowest_plasma_frequency_eV": 7.55, "highest_plasma_frequency_eV": 7.81, "resistivity_times_mean_free_path_along_best_axis_1e-16_ohm_m2": 7.08, "resistivity_times_mean_free_path_along_worst_axis_1e-16_ohm_m2": 7.84}, "ground_state": {"method": "r²SCAN", "program": "dft", "energy_above_hull_meV_per_atom": 14, "magnetic_order": "none"}, "notes_on_the_results": {"notes": ["The plasma frequency is 7.81 eV at 11° from the normal to the ab plane, 7.64 at 11° from a and 7.55 along b, with a root mean square of 7.67.", "The resistivity times λ is 7.08 × 10⁻¹⁶ Ω m² at 7° from the normal to the ab plane, 7.80 at 7° from a and 7.84 along b, with a harmonic mean of 7.56."]}, "run_times": {"this_property": ["r²SCAN single point with band energies, 4 runs (5 atoms, 594 k-points): from 14 s (bands at 268 k-points) to 17 s (bands at 320 k-points) on 4 vCPUs (AMD EPYC), summing to 62 s.", "r²SCAN single point with band energies, 5 runs (5 atoms, 594 k-points): from 8 s (bands at 690 k-points) to 16 s (bands at 1,936 k-points) on 16 vCPUs (AMD EPYC), summing to 56 s.", "BoltzTraP2, band interpolation and Boltzmann transport, 3 runs (5 atoms, 6 bands): from 14 s (268 irreducible k-points) to 24 s (1,936 irreducible k-points) on 4 vCPUs (Intel Xeon), summing to 53 s.", "BoltzTraP2, band interpolation and Boltzmann transport (5 atoms, 6 bands, 5,146 irreducible k-points): 78 s on 32 vCPUs (AMD EPYC).", "Together these used 64 vCPU-minutes."]}}